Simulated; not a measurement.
{"formula": "Hg4Te2SeS", "space_group": "I-42m", "property": "orbital make-up of the electronic states", "method": {"name": "r²SCAN+rVV10, with Löwdin's projections of the states", "program": "our DFT code", "known_error": "In our tests on 61 crystals, our DFT code and VASP agreed within 0.05 eV on a centre and 1 point on a share nine times in ten, but another choice of orbitals often changes a share by 10 to 60% of itself, and typically moves a centre by 0.1 eV, or by 0.3 for an early metal's d and 0.7 for a metal's p."}, "notes": ["Our DFT code projects the states on free atoms' orbitals, made orthogonal by Löwdin's method, and our own script averages over energy, so counts and shares are approximate.", "A shell's centre is the mean energy of the middle 80% of its filled states, over all its element's atoms, and its marks are the means around their 10% and 90% points. Its count includes its share of the bonds, so a formally empty shell has one too.", "Energies are from the Fermi level, and states are counted down to −17 eV. A shell may have gaps between its marks, so its centre is a mean and needn't be a level. Weight in a distant band can pull a mark far out, and the centre too.", "Densities of states are of both spins, and are converged to about 5%, except beside narrow peaks and in dips. Those at the Fermi level are averaged over about 0.1 eV, so beside a steep edge they take in its tail.", "The rest of the states lies in shells that aren't named, such as most elements' outer s, or in no orbital, as between the atoms. Most metals' empty p shells aren't projected on, so their neighbours' counts and shares take in part of that weight.", "These states are calculated without spin–orbit coupling, which would split Hg 5d, Se 4p and Te 5p."], "caution": "The crystal's structure or ground state is in some doubt; see the notes after the results.", "structure": {"cell": {"a": 6.289, "c": 12.491}, "sites": [["Hg", "8i", 0.2425, 0.2425, 0.386], ["Te", "4d", 0, 0.5, 0.25], ["Se", "2a", 0, 0, 0], ["S", "2b", 0, 0, 0.5]], "relaxed_in": "r²SCAN+rVV10", "starting_structure": "a calculated one from the Alexandria database"}, "values": {"filled_shells": {"Hg 5d": {"electrons_per_atom": 10.0, "centre_eV": -6.91, "lower_mark_eV": -7.3, "upper_mark_eV": -5.8}, "Te 5s": {"electrons_per_atom": 1.9, "centre_eV": -11.26, "lower_mark_eV": -11.7, "upper_mark_eV": -6.6}, "Te 5p": {"electrons_per_atom": 4.8, "centre_eV": -2.38, "lower_mark_eV": -6.2, "upper_mark_eV": -0.6}, "Se 4p": {"electrons_per_atom": 5.0, "centre_eV": -2.67, "lower_mark_eV": -6.4, "upper_mark_eV": -1.0}, "S 3p": {"electrons_per_atom": 5.0, "centre_eV": -3.13, "lower_mark_eV": -6.9, "upper_mark_eV": -1.2}}, "states_at_the_fermi_level_per_eV_per_atom": 0.007, "mean_states_per_eV_per_atom_in_ranges_from_the_fermi_level": {"−1.5 to 0 eV": 0.5, "−0.3 to 0 eV": 0.13, "0 to 0.3 eV": 0.003, "0 to 1.5 eV": 0.079}, "shares_at_the_fermi_level_percent": {"Te 5p": 56, "Se 4p": 16, "S 3p": 15, "Hg 5d": 11, "the rest": 2}, "states_at_the_fermi_level_per_eV_per_atom_of_its_element": {"Hg 5d": 0.002, "Te 5s": 0.0, "Te 5p": 0.016, "Se 4p": 0.009, "S 3p": 0.009}}, "ground_state": {"method": "r²SCAN+rVV10", "program": "our DFT code", "energy_above_hull_meV_per_atom": 37, "magnetic_order": "none"}, "notes_on_the_results": {"notes": ["Within 1.5 eV of the Fermi level the density of states, per eV and atom and averaged over about 0.1 eV, is highest (0.84) at the lower end of that range. Within 1.5 eV of the Fermi level it is lowest (0.003) at +0.15 eV.", "The remaining notes are on the crystal's structure and ground state.", "The ground state's bands, in r²SCAN+rVV10, touch or overlap only slightly, and that functional can close a real gap."]}, "run_times": {"this_property": ["Our DFT code, r²SCAN+rVV10 single point with density of states (8 atoms, 7×7×7 k-mesh, 12×12×12 k-mesh for the density of states): 21 s on 16 vCPUs (AMD EPYC)."]}}